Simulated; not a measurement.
{"formula": "Au3ScO6", "space_group": "P-1", "property": "point defect", "of": {"defect": "Sc vacancy"}, "method": {"name": "r²SCAN supercell at one k-point, searched from several starting structures in PBEsol, corrected for its size, and set against HSE06's band edges", "program": "VASP 6.6.1, with our DFT code for the band edges and the permittivity, and pydefect 0.10.1 for the correction"}, "notes": ["Charges from +3 to −3 were calculated, in a supercell of 60 atoms whose images lie 9.6 Å apart. There, at one mean-value k-point, away from Γ, VASP relaxed 55 defect structures with PBEsol, and then, with r²SCAN, the best at each charge that the defect held. A relaxation stops, often at its first step in the second functional, once it is predicted to gain under 4 meV more in the first or 8 meV in the second, and that gain is counted. One that runs out of steps may have up to 50 meV left. The size correction (after Kumagai and Oba) uses a static permittivity of 9.4 to 12.9 by axis.", "The remaining notes are on the crystal's structure and ground state.", "In our tests on compounds of Rh, Ir, Pd, Pt or Au with oxygen or a halogen, the gap in r²SCAN was typically 30 to 50% narrower than HSE06's, which may itself be too wide."], "caution": "Some of these results are doubtful; see the notes after them.", "values": {"host_band_gap_eV": 2.54, "stable_charges": null, "transition_levels": [{"charges": "0/-1", "above_valence_band_eV": null, "below_conduction_band_eV": null}, {"charges": "-1/-2", "above_valence_band_eV": null, "below_conduction_band_eV": null}, {"charges": "-2/-3", "above_valence_band_eV": null, "below_conduction_band_eV": null}], "formation_energy_with_fermi_level_at_valence_band_top_eV": {"0": null, "-1": null, "-2": null, "-3": 7.92}, "formation_energy_with_fermi_level_in_mid_gap_eV": null, "growth_for_these_energies": {"chemical_potentials_from_elements_at_0_K_eV": {"Sc": -9.22}, "in_equilibrium_with": ["elemental Au", "solid Sc₂O₃ from the Materials Project"]}, "unpaired_electrons": {"0": null, "-1": 2, "-2": 1, "-3": 0}}, "structure": {"cell": {"a": 4.367, "b": 5.727, "c": 5.832, "alpha": 67.9, "beta": 87.1, "gamma": 90.82}, "sites": [["Au", "1a", 0, 0, 0], ["Au", "1e", 0.5, 0.5, 0], ["Au", "1f", 0.5, 0, 0.5], ["Sc", "1g", 0, 0.5, 0.5], ["O", "2i", 0.1793, 0.1435, 0.6517], ["O", "2i", 0.2393, 0.6884, 0.154], ["O", "2i", 0.3172, 0.6549, 0.6745]], "relaxed_in": "r²SCAN", "starting_structure": "a guess, made by putting other elements into another crystal's structure, and relaxing or resizing it with learned potentials"}, "ground_state": {"method": "r²SCAN", "program": "our DFT code", "energy_above_hull_meV_per_atom": 0, "magnetic_order": "none"}, "notes_on_the_results": {"notes": ["Aligned by the mean electrostatic potential, HSE06's valence-band top lies 0.84 eV below r²SCAN's, and its conduction-band bottom 0.47 eV above r²SCAN's, whose gap is 1.23 eV with the supercell's settings. These values leave out spin–orbit coupling, which narrows the ground state's gap by 0.02 eV. Unless it is said below, a deep level stays put while those edges move, so its depth changes by that edge's shift.", "At a charge of 0 the hole has a wide orbital made of the band's own states, so that hole's energy is counted from the valence-band top, and moves with it from r²SCAN to HSE06.", "At a charge of −3, its 6 nearest O (at first 2.08 to 2.13 Å away) move by up to 0.2 Å outwards and 0.1 Å inwards. At a charge of −2, with one unpaired electron and 42% of the atoms' spin on two O, its 6 nearest O (at first 2.08 to 2.13 Å away) move about 0.05 Å outwards. At a charge of −1, with two unpaired electrons and 49% of the atoms' spin on four O, its 6 nearest O (at first 2.08 to 2.13 Å away) move by under 0.05 Å on average. At a charge of 0, with three unpaired electrons and 45% of the atoms' spin on four O, its 6 nearest O (at first 2.08 to 2.13 Å away) move by under 0.05 Å on average.", "By these energies the crystal can't form from O₂ at 1000 K and 1 bar (−1.10 eV for O), so the growth that needs the least of that gas is taken, whether or not it is the best.", "The following capture's numbers are only for information, and aren't settled, since the energy of one of its two charges isn't. At a charge of −2 the defect can capture a hole from the valence-band top, which frees 1.33 eV. The atoms then move, by 1.7 amu^½ Å in mass-weighted distance, and give 0.12 eV to phonons, so the emission peaks at 1.21 eV. Of that relaxation, 0.08 eV is the correction for the cell's size, mostly for the ions' polarisation beyond it. The motion and its forces are only those within the cell. They relax too little within the cell for the phonons' energy to be told from noise, but by a classical estimate the band is 0.18 eV wide at half its height at 300 K. As it came, that energy is 56 meV, for a Huang–Rhys factor of 2.1, which is only for information. The two states' parabolas cross 3.2 eV up, which is the classical barrier to capture without light. Any error in HSE06's gap passes into these energies. With so little relaxation the barrier can't be told from noise either. In our tests in GaN, this method's emission peaks were 0.15 to 0.9 eV too low.", "At a charge of −1 or above, the vacancy's holes can bond the anions around it in many ways. So further starting structures brought those anions together, or moved one towards the empty site. The most promising new structures, if any, were also relaxed in r²SCAN, and count where it finds them clearly lower. A still lower one isn't ruled out. The spin isn't settled, since with one unpaired electron the charge of 0 lies only about 0.01 eV higher than with three.", "This method gives each carrier all of its band edge's move from r²SCAN to HSE06, or none of it, though a carrier may really take a part. Carriers that several atoms near the defect share are given none, which may leave the calculated state too low at a charge of +1, 0, −1 and −2. Carriers in a wide orbital are given all of it, which raises the calculated state by 5.0 eV at a charge of +3, 2.5 eV at +2 and 1.7 eV at +1, and may be too much. So the energy at a charge of +3, +2, +1, 0, −1 or −2 turns on that, and isn't settled. That leaves the list of stable charges, the formation energy in mid-gap and the levels (0/−1), (−1/−2) and (−2/−3) unsettled.", "With the Fermi level at the valence-band top, Au on Sc's site and a distant vacancy of Au together seem to cost less, so there this vacancy may turn into such a pair.", "These numbers aren't settled, and are only for information. In mid-gap the formation energy came out at 3.67 eV.", "The size correction reaches 2.0 eV, so the energy at a charge of −3 is less sure. Each charge's spin was chosen at a k-point that splits degenerate levels, and in PBEsol unless another came close there, so a higher one may be the true one. HSE06 often makes so wide a gap too narrow, by a few tenths of an eV or, in the widest, by over 2 eV, so levels may lie further from one edge or both than is given, and one just inside the true gap may be missed. The edges' error also passes into the formation energies of charged states, and of those with a shallow or localised carrier.", "Separate calculations, on this crystal or similar ones, suggest that, at a charge of +3, +2 or +1, the vacancy may have a lower structure than this search found, in which an atom of another element has left its own site for the empty one. So the values that this is estimated to change most aren't given, and others may be off by some tenths of an eV. The other values and notes are for the structures that were found, which may persist behind a barrier that wasn't calculated."], "on_the_method": {"known_error": "This sort of defect wasn't checked systematically, but donors' levels deeper than 0.1 eV were 0.4 eV from measured ones on average, and anion vacancies' 0.6 eV; formation energies were 0.5 eV off for Schottky and Frenkel pairs, nearly all in halides, and a like calculation of neutral oxygen vacancies was 0.8 eV off."}}, "run_times": {"this_property": ["Our DFT code, r²SCAN single point (10 atoms, 72 k-points): 9 s on 4 vCPUs (AMD EPYC).", "Our DFT code, HSE06 single point with band energies (10 atoms, 120 k-points, bands at 4 k-points): 76 s on 16 vCPUs (AMD EPYC).", "Our DFT code, r²SCAN single point with band energies (10 atoms, 140 k-points, bands at 4 k-points): 14 s on 4 vCPUs (AMD EPYC).", "Our DFT code, r²SCAN DFPT Γ-point phonons, permittivity and Born charges with their ground state (10 atoms, 180 k-points, further k-points of its own for the field's response): 63 s on 16 vCPUs (AMD EPYC).", "pydefect, finite-size charge corrections, 66 runs: 1 to 4 s each on 4 vCPUs (AMD EPYC), summing to 2.2 min.", "Its runs, timed or not, include those on the perfect crystal, and any on an element, but not those behind its hull of competing phases."]}}